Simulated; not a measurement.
{"material": "amorphous C₅₈H₃₇Si₅ at 2.459 g/cm³", "nominal_atomic_percent": {"C": 58.0, "H": 37.0, "Si": 5.0}, "how_its_cells_were_made": "Learned potentials (NEPs) cooled 6 melts of about 135 atoms (starting temperature 4000 K) at 8.8 to 35 K/ps, at the stated density. Of several coolings of each, the amorphous one of lowest energy was annealed by the learned potential PET-MAD. The amorphous ones were 6 from NEP89. VASP, in r²SCAN+rVV10 without spin, then relaxed each glass's atoms at 0 K. Springs hindered gas molecules from forming while it was hot. The density is an input. So fast a quench leaves far more dangling bonds than a real film has, and the composition may really crystallise or unmix.", "cell": "Number 5 of 6. One cell's values scatter about the glass's.", "atoms_in_the_cell": {"C": 79, "H": 50, "Si": 7}, "structure": {"method": "A learned potential's quench, last relaxed in r²SCAN+rVV10 by our DFT code.", "cubic_cell_side_angstrom": 9.312, "positions_angstrom": {"C": [[3.55, 5.59, 8.52], [3.44, 8.28, 4.8], [4.71, 6.71, 3.62], [5.29, 2.67, 0.07], [5.19, 2.41, 1.64], [6.76, 8.51, 3.01], [4.68, 8.63, 5.63], [8.83, 5.78, 6.36], [3.97, 7.83, 3.51], [2.24, 3.24, 1.8], [3.32, 1.23, 6.56], [6.6, 4.36, 3.55], [3.49, 5.79, 5.63], [1.3, 5.38, 1.66], [8.31, 3.48, 5.12], [3.2, 5.19, 7.11], [3.29, 3.4, 5.65], [6.75, 4.54, 6.47], [4.61, 3.68, 2.14], [8.48, 0.92, 4.95], [9.28, 3.36, 2.76], [3.16, 2.35, 7.73], [8.58, 6.41, 5.01], [8.74, 2.13, 5.76], [8.26, 1.12, 3.51], [2.8, 7.78, 9.01], [6.73, 2.26, 9.04], [3.68, 8.58, 2.33], [5.63, 6.85, 7.11], [8.4, 8.99, 5.46], [2.8, 9.27, 9.02], [6.93, 1.95, 3.5], [1.75, 2.1, 8.41], [9.23, 1.86, 2.6], [5.58, 4.6, 2.68], [8.07, 4.71, 0.13], [5.43, 6.07, 2.51], [2.93, 1.44, 4.15], [4.17, 1.99, 8.75], [4.14, 0.58, 9.11], [7.94, 8.82, 6.87], [1.07, 3.91, 1.96], [4.05, 6.98, 8.95], [2.77, 5.5, 2.02], [8.04, 4.56, 6.17], [8.14, 9.05, 2.88], [4.9, 6.23, 5.02], [0.05, 3.99, 4.17], [8.65, 1.93, 7.3], [5.12, 7.65, 8.18], [0.01, 5.52, 4.04], [1.66, 0.65, 8.64], [7.41, 2.14, 1.0], [2.11, 5.69, 8.09], [8.75, 1.6, 1.16], [9.22, 8.1, 3.33], [1.74, 7.1, 8.33], [2.46, 0.12, 4.69], [6.02, 5.42, 7.42], [6.14, 3.37, 5.75], [7.2, 2.2, 7.77], [3.2, 4.56, 4.77], [0.51, 2.78, 7.85], [6.58, 2.25, 2.07], [3.34, 4.11, 1.87], [4.15, 9.28, 6.85], [5.02, 9.12, 8.07], [3.19, 3.67, 6.94], [6.21, 2.17, 6.66], [5.35, 7.32, 5.89], [2.06, 0.55, 6.06], [0.53, 9.22, 8.25], [6.24, 8.67, 1.53], [2.68, 7.05, 5.38], [6.97, 3.24, 4.42], [8.77, 0.47, 7.63], [0.6, 7.76, 8.15], [9.06, 7.84, 4.8], [3.67, 2.03, 5.3]], "H": [[5.27, 3.75, 9.25], [6.37, 1.27, 6.07], [6.89, 9.03, 6.87], [5.31, 9.31, 5.06], [5.59, 5.41, 5.04], [9.08, 5.04, 0.2], [6.48, 6.33, 2.62], [0.16, 3.41, 8.65], [1.76, 9.02, 6.64], [7.16, 5.25, 3.76], [1.05, 5.8, 4.23], [5.24, 2.07, 7.13], [0.59, 5.6, 6.45], [2.25, 4.58, 4.27], [3.28, 6.22, 1.41], [3.52, 1.43, 3.26], [6.16, 9.03, 3.73], [1.25, 1.23, 6.02], [3.39, 8.57, 7.11], [7.5, 6.42, 4.86], [0.5, 2.25, 5.6], [8.58, 7.94, 0.47], [3.83, 4.77, 9.16], [7.74, 4.25, 1.05], [6.81, 7.51, 3.4], [1.4, 4.92, 8.33], [2.88, 5.86, 3.03], [0.85, 8.6, 3.14], [1.97, 6.86, 4.59], [0.9, 1.4, 2.72], [0.82, 3.46, 7.06], [7.96, 4.02, 8.63], [7.99, 6.32, 1.75], [4.72, 1.98, 5.04], [1.25, 5.52, 0.6], [0.81, 8.41, 1.26], [0.14, 1.92, 0.43], [6.13, 1.33, 3.9], [5.98, 0.28, 8.07], [5.13, 3.62, 5.53], [2.04, 2.04, 3.95], [3.93, 4.46, 3.99], [1.0, 3.7, 4.61], [2.11, 7.3, 6.26], [1.6, 9.1, 4.15], [0.72, 7.89, 5.28], [2.36, 2.17, 1.88], [8.32, 3.74, 2.41], [1.89, 2.59, 0.06], [5.17, 4.84, 7.73]], "Si": [[4.78, 0.46, 1.53], [5.44, 7.07, 0.95], [9.26, 6.41, 2.47], [2.26, 8.43, 1.36], [8.01, 9.16, 1.07], [6.97, 6.03, 8.93], [8.34, 7.13, 7.56]]}}, "density": {"method": "It's an input.", "g_per_cm3": 2.46}, "pressure": {"method": "The static pressure at that density, in r²SCAN+rVV10 by our DFT code.", "known_error": "It was within 1.5 GPa of VASP's in 19 films. It depends on the quench, and isn't a prediction of a deposited film's stress.", "caution": "Some of these results are doubtful; see the notes after them.", "gpa": 20.2, "notes_on_the_results": {"caution": ["At this density the quenched network is strongly compressed, so the values below aren't those of a film that is free of stress."]}}, "thermal_conductivity": {"method": "Calculated by the harmonic theory of Allen and Feldman, in r²SCAN+rVV10 without spin, by our plane-wave PAW DFT code. That relaxed the cell's atoms again at its volume, to 0.003 eV/Å, and found its force constants by perturbation theory, at 500 eV and the k-point (¼, ¼, ¼). They were interpolated to 4×4×4 wavevectors. The long-ranged forces of the Born charges are left out in this cell, where the filled and empty levels at that k-point, which may be a defect's, lie within 0.5 eV, and the levels there are smeared by 0.05 eV. A mode's diffusivity sums its couplings to the others by the heat flux, and we gave that sum's delta function a Gaussian's standard deviation of 2.5 meV, which is four spacings of the lower half of the modes. The modes have Bose–Einstein statistics, and the structure is frozen at every temperature. Anharmonicity, the long free paths of sound waves, any electrons' heat and a film's interfaces are left out.", "known_error": "It failed its check, and can read far too low. For 17 films of silicon nitride, silicon and carbon at room temperature, it gave a median 0.7 of the measured value, and 0.4 to 1.0 for eight in ten. It told them apart no better than one constant does. Hydrogenated silicon came out at a third of the measured value, and a bulk diamond-like carbon at under a tenth. Three carbon films read 0.8 to 1.5 at room temperature, and 0.4 to 0.9 at 100 K.", "cautions": ["Some of these results are doubtful; see the notes after them."], "at_300_k_w_per_m_k": 1.21, "along_x_y_and_z_at_300_k_w_per_m_k": [1.03, 1.5, 1.08], "by_temperature_w_per_m_k": {"100 K": 0.384, "150 K": 0.639, "200 K": 0.863, "250 K": 1.05, "300 K": 1.21, "400 K": 1.44, "500 K": 1.59, "600 K": 1.7}, "notes_on_the_results": {"cautions": ["In this cell, halving or doubling the Gaussian changes the value at 100 K by 19%."]}}, "run_times": ["r²SCAN+rVV10 relaxation, perturbation theory and Allen–Feldman sums in our DFT code (136 atoms): 579 s on 16 vCPUs (AMD EPYC)."]}